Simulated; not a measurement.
{"material": "amorphous Si₇₇K₂₃ oxide", "family": "silicate glasses and oxynitrides", "design": {"base": "Si", "second": "K", "second_percent": 23, "third": null, "third_percent": 0, "fourth": null, "fourth_percent": 0, "nitrogen": 0}, "nominal_atomic_percent": {"K": 8.66, "O": 62.34, "Si": 29.0}, "method": "One cell of this glass, which learned potentials quenched from the melt and DFT then relaxed. One cell's values scatter about the glass's. Springs kept the hot anions from pairing. So fast a quench leaves more disorder than a real glass has, and the composition may really crystallise or unmix. VASP then calculated the cells in r²SCAN+rVV10 at one k-point, without spin. A cell counts as relaxed if no force is over 0.15 eV/Å. A learned potential proposes how the ions follow a strain or a field, and directions in which it slides are pinned. That can leave one cell's modulus a fifth too high. The moduli are Voigt's averages, an upper bound. Neighbours are counted within 1.32 times the cation's usual distance to its three nearest anions, and their means are over the cations. The mean bond length averages each kind of bond's median. The formation energy is from the elements' crystals and molecules, whose runs had their own cutoff and k-meshes, with no correction. The electrons' responses are plain r²SCAN's. The spectrum is of independent electrons on a finer mesh, with the empty bands raised by HSE06's shift. Tauc's line is fitted where α is 30,000 to 200,000 per cm, and no gap is given where it ends well below the cells' lowest transitions. The index is at 633 nm, from ε∞ in a finite field, with that spectrum's dispersion.", "check_against_measurements": {"summary": "Against measurements on dense films and bulk glasses of oxides and oxynitrides, this method's mean error, and its root-mean-square error in a change, were: density 1% low and 5% (45 cases); Young's modulus 18% low and 21% (29 cases); index 1% high and 3% (34 cases); dielectric constant κ 3% low and 37% (76 cases); Tauc gap 13% low and 23% (31 cases, and 1 with no value). Over amorphous materials of all sorts, they were 1% high and 2% for 50 bond lengths, and 1% high and 13% for 53 coordination numbers. No formation energy or thermal conductivity was compared.", "properties": {"density": {"bar": "met", "least_change_taken_as_resolved": "12%"}, "Young's modulus": {"bar": "missed, with an error in a change of 21% (23% among films), against a bar of 11% and 64% for predicting no change", "least_change_taken_as_resolved": "26%"}, "refractive index": {"bar": "missed, with an error in a change of 4.1% among films, against a bar of 3.5% and 19% for predicting no change", "least_change_taken_as_resolved": "7%"}, "dielectric constant κ": {"bar": "missed, with an error in a change of 37% (45% among films), against a bar of 15% and 90% for predicting no change", "least_change_taken_as_resolved": "45%"}, "Tauc gap": {"bar": "missed, with an error in a change of 23%, against a bar of 9% and 39% for predicting no change", "least_change_taken_as_resolved": "26%"}, "mean bond length": {"bar": "missed, with an error in a change of 2.7% among films, against a bar of 2% and 22% for predicting no change", "least_change_taken_as_resolved": "4%"}, "mean coordination number": {"bar": "missed, with an error in a change of 13% (15% among films), against a bar of 10% and 69% for predicting no change", "least_change_taken_as_resolved": "17%"}}}, "atoms_in_the_cell": {"K": 8, "O": 62, "Si": 29}, "density_g_per_cm3": 2.284, "youngs_modulus_gpa": 50.334, "mean_coordination": 4.622, "mean_bond_length_angstrom": 2.051, "formation_energy_ev_per_atom": -2.896, "static_dielectric_constant": 5.038, "refractive_index": 1.478, "tauc_gap_ev": 6.558, "bulk_modulus_gpa": 29.915, "shear_modulus_gpa": 20.636, "electronic_dielectric_constant": 2.159, "hse06_gap_between_levels_at_gamma_ev": 5.436, "failures": [], "structure_from_the_learned_potential": {"cubic_cell_side_angstrom": 11.565, "positions_angstrom": {"K": [[1.483, 8.011, 5.493], [5.636, 7.59, 2.018], [4.354, 1.617, 9.324], [10.359, 6.861, 8.294], [5.858, 8.104, 7.782], [10.929, 10.179, 10.872], [1.648, 9.261, 2.456], [9.599, 9.45, 6.316]], "O": [[9.554, 2.786, 11.312], [5.653, 10.294, 0.904], [5.928, 8.298, 10.847], [3.474, 5.82, 0.037], [7.979, 7.669, 9.277], [11.134, 5.291, 0.701], [3.253, 10.704, 5.176], [3.754, 5.648, 7.753], [2.449, 4.342, 5.908], [9.698, 5.131, 3.894], [5.873, 5.793, 4.209], [9.587, 0.808, 1.54], [11.296, 2.822, 1.656], [6.555, 3.356, 11.361], [7.541, 4.019, 4.781], [0.042, 0.33, 8.577], [9.495, 2.463, 4.748], [4.256, 10.307, 10.184], [5.86, 10.159, 5.206], [1.74, 10.032, 9.221], [7.01, 10.611, 7.499], [6.233, 5.369, 6.796], [4.46, 3.531, 4.386], [4.764, 11.332, 3.142], [10.636, 7.678, 1.729], [4.934, 0.521, 6.656], [2.455, 0.188, 7.505], [8.472, 7.431, 3.088], [9.844, 0.649, 6.587], [6.07, 3.742, 2.377], [1.429, 5.919, 10.011], [6.895, 10.62, 10.163], [0.498, 9.94, 6.834], [1.777, 3.942, 8.427], [9.832, 2.253, 8.698], [9.269, 9.823, 2.036], [4.579, 3.294, 7.009], [8.171, 7.966, 0.528], [1.136, 6.273, 7.22], [4.074, 5.386, 2.497], [8.136, 6.53, 5.471], [7.304, 11.508, 2.556], [4.069, 8.752, 3.642], [1.847, 4.382, 1.745], [8.784, 3.19, 2.365], [9.08, 11.304, 8.934], [5.615, 1.355, 1.172], [10.518, 7.574, 4.862], [1.105, 3.489, 11.015], [9.408, 11.496, 4.087], [10.848, 4.43, 9.485], [2.955, 1.768, 5.508], [2.053, 10.217, 0.245], [3.001, 8.09, 10.356], [6.876, 1.376, 8.81], [10.779, 7.548, 10.683], [8.268, 4.233, 9.539], [6.909, 5.928, 11.047], [4.082, 3.388, 0.733], [1.366, 7.192, 0.704], [7.413, 0.807, 5.545], [5.649, 4.454, 9.179]], "Si": [[4.489, 10.124, 4.241], [7.424, 11.495, 8.891], [0.899, 4.424, 9.692], [6.321, 11.36, 6.224], [5.059, 4.686, 7.703], [0.527, 4.007, 0.901], [6.972, 5.429, 5.363], [11.309, 6.924, 0.435], [3.321, 4.738, 1.218], [3.578, 3.227, 5.697], [2.325, 6.812, 11.011], [10.108, 0.762, 8.193], [8.891, 11.298, 2.551], [5.663, 9.895, 10.891], [9.761, 2.413, 1.314], [5.811, 11.519, 1.945], [2.706, 9.721, 10.487], [9.008, 1.01, 5.259], [5.14, 4.588, 3.408], [9.115, 8.208, 1.813], [9.353, 6.707, 4.322], [3.365, 0.375, 6.205], [5.621, 2.951, 1.032], [2.188, 5.15, 7.324], [6.858, 4.516, 10.268], [8.902, 3.726, 3.913], [9.619, 3.4, 9.794], [7.387, 7.482, 10.704], [1.15, 10.824, 7.937]]}}, "structure_relaxed_by_dft": {"cubic_cell_side_angstrom": 11.55, "positions_angstrom": {"K": [[1.479, 8.008, 5.454], [5.644, 7.567, 2.012], [4.345, 1.628, 9.342], [10.329, 6.842, 8.256], [5.732, 8.122, 7.857], [10.916, 10.17, 10.866], [1.648, 9.244, 2.462], [9.562, 9.421, 6.322]], "O": [[9.536, 2.78, 11.287], [5.62, 10.285, 0.915], [5.911, 8.285, 10.844], [3.49, 5.833, 0.047], [7.94, 7.65, 9.245], [11.12, 5.279, 0.682], [3.251, 10.673, 5.184], [3.745, 5.643, 7.742], [2.45, 4.35, 5.878], [9.694, 5.123, 3.885], [5.88, 5.802, 4.213], [9.564, 0.799, 1.53], [11.282, 2.813, 1.646], [6.562, 3.339, 11.344], [7.536, 4.011, 4.783], [0.045, 0.322, 8.582], [9.493, 2.458, 4.743], [4.258, 10.294, 10.158], [5.857, 10.145, 5.207], [1.757, 10.001, 9.181], [6.99, 10.603, 7.509], [6.226, 5.361, 6.797], [4.481, 3.524, 4.385], [4.743, 11.322, 3.155], [10.62, 7.66, 1.711], [4.924, 0.525, 6.654], [2.44, 0.202, 7.491], [8.454, 7.403, 3.077], [9.834, 0.631, 6.582], [6.083, 3.767, 2.369], [1.447, 5.896, 9.993], [6.894, 10.609, 10.174], [0.481, 9.931, 6.814], [1.772, 3.931, 8.39], [9.817, 2.248, 8.678], [9.249, 9.801, 2.031], [4.561, 3.284, 7.006], [8.156, 7.955, 0.518], [1.131, 6.283, 7.206], [4.066, 5.387, 2.514], [8.148, 6.519, 5.477], [7.285, 11.48, 2.564], [4.078, 8.723, 3.64], [1.845, 4.392, 1.736], [8.767, 3.181, 2.358], [9.068, 11.284, 8.936], [5.61, 1.362, 1.187], [10.518, 7.579, 4.832], [1.109, 3.471, 10.989], [9.393, 11.474, 4.083], [10.836, 4.425, 9.463], [2.949, 1.766, 5.482], [2.055, 10.19, 0.235], [3.009, 8.076, 10.316], [6.869, 1.385, 8.821], [10.763, 7.543, 10.649], [8.255, 4.238, 9.512], [6.894, 5.915, 11.042], [4.088, 3.397, 0.732], [1.365, 7.188, 0.686], [7.405, 0.814, 5.547], [5.628, 4.444, 9.177]], "Si": [[4.487, 10.1, 4.243], [7.414, 11.483, 8.896], [0.902, 4.41, 9.665], [6.314, 11.35, 6.224], [5.049, 4.676, 7.698], [0.533, 3.995, 0.891], [6.976, 5.425, 5.368], [11.295, 6.91, 0.416], [3.326, 4.744, 1.224], [3.576, 3.225, 5.68], [2.336, 6.803, 10.986], [10.097, 0.754, 8.186], [8.873, 11.276, 2.549], [5.655, 9.884, 10.889], [9.746, 2.406, 1.305], [5.792, 11.51, 1.957], [2.709, 9.703, 10.455], [9.002, 1.007, 5.255], [5.149, 4.595, 3.411], [9.099, 8.187, 1.806], [9.351, 6.697, 4.312], [3.358, 0.377, 6.194], [5.626, 2.957, 1.036], [2.181, 5.153, 7.298], [6.848, 4.505, 10.256], [8.893, 3.718, 3.906], [9.602, 3.398, 9.772], [7.369, 7.466, 10.685], [1.145, 10.809, 7.919]]}}, "run_times": ["melt and quench on the learned potential PET-MAD-S 1.6 (with VASP's single points, to correct its pressure), 6 runs (99 to 102 atoms): 3,376 to 7,270 s each on 4 vCPUs (AMD EPYC, Intel Xeon).", "r²SCAN+rVV10 relaxation in VASP, 6 runs (99 to 102 atoms): 261 to 1,187 s each on 16 vCPUs (AMD EPYC, Intel Xeon).", "r²SCAN response to a field in VASP, 4 runs (99 to 102 atoms): 767 to 3,184 s each on 16 vCPUs (AMD EPYC, Intel Xeon).", "r²SCAN+rVV10 force constants in VASP, 4 runs (99 to 102 atoms): 482 to 927 s each on 16 vCPUs (AMD EPYC, Intel Xeon).", "r²SCAN+rVV10 elastic constants in VASP, 6 runs (99 to 102 atoms): 742 to 1,034 s each on 16 vCPUs (AMD EPYC, Intel Xeon).", "HSE06 levels in VASP, 4 runs (99 to 102 atoms): 135 to 214 s each on 16 vCPUs (AMD EPYC, Intel Xeon).", "r²SCAN optical spectrum in VASP, 4 runs (99 to 102 atoms): 458 to 575 s each on 16 vCPUs (AMD EPYC, Intel Xeon).", "r²SCAN response to a field in VASP (again, by damped steps, as the Born charges had missed their sum rule) (102 atoms): 1,665 s on 16 vCPUs (Intel Xeon)."]}